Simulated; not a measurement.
{"formula": "GaBr3", "space_group": "P2_1/c", "property": "relaxed structure and ground state", "method": {"name": "vdW-DF3-opt2", "program": "VASP 6.6.1", "in_general": "The crystal is relaxed with density functional theory in VASP, a plane-wave PAW code, using vdW-DF3-opt2, a nonlocal van der Waals functional, with spin. DFT starts from a learned potential's guess (PET-MAD or PET-OMat) where that lies near the starting structure, and from the starting structure too where the guess goes far. A few collinear magnetic orders are tried wherever a moment survives, and the relaxation keeps the starting symmetry unless such an order lowers it. All this is at 0 K, for perfectly ordered crystals, without zero-point energy, spin–orbit coupling or a Hubbard U. VASP gives the energies, forces and stresses, and our own optimiser moves the atoms and the cell, with the stress corrected for the finite cutoff."}, "values": {"volume_Å3_per_atom": 31.28, "density_g_per_cm3": 4.11, "formation_energy_eV_per_atom": -0.768, "band_gap_eV": 2.8, "least_direct_gap_eV": 2.82, "magnetic_order": "none"}, "structure": {"cell": {"a": 8.814, "b": 5.492, "c": 10.849, "beta": 107.62}, "sites": [["Ga", "4e", 0.2033, 0.0011, 0.0501], ["Br", "4e", 0.0006, 0.731, 0.3811], ["Br", "4e", 0.3327, 0.2407, 0.4496], ["Br", "4e", 0.3331, 0.7563, 0.7144]], "relaxed_in": "vdW-DF3-opt2", "starting_structure": "a measured one from the Crystallography Open Database", "before_relaxation": {"space_group": "P2_1/c", "cell": {"a": 8.874, "b": 5.637, "c": 11.006, "beta": 107.81}, "sites": [["Ga", "4e", 0.2005, 0.0022, 0.0496], ["Br", "4e", 0.0014, 0.7233, 0.385], ["Br", "4e", 0.3276, 0.2485, 0.4531], ["Br", "4e", 0.3297, 0.7439, 0.7096]]}}, "measured": ["Measured at an unlisted temperature: a = 8.874 Å, b = 5.637 Å, c = 11.006 Å and β = 107.81° (Zeitschrift für Kristallographie 219, 88, 2004; COD 8103998). The relaxed volume is 4.5% smaller. In the measured cell, the relaxed fractional coordinates put every atom within 0.09 Å of its measured place."], "notes_on_the_results": {"notes": ["Relaxed GaBr₃: space group P2_1/c, 16 atoms in the primitive cell, 31.28 Å³ per atom, 4.11 g/cm³", "Neighbours: Ga has 4 Br (2 at 2.29 and 2 at 2.49 Å) [GaBr₄ tetrahedron, angles 93 to 123°]. Br1 has 2 Ga at 2.49 Å (87° apart). Br2 has 1 Ga at 2.29 Å. Br3 has 1 Ga at 2.29 Å. The shortest Ga–Ga distance is 3.42 Å.", "The strongest bonds, judged by their lengths, form separate Ga₂Br₆ groups, and the shortest contact between those is Br–Br at 3.74 Å.", "Formation energy: −0.768 eV per atom, from α-Ga (space group Cmce) and solid Br₂ (space group Cmce).", "Magnetism: no moments survive from a start with parallel spins.", "Band gap (vdW-DF3-opt2): 2.80 eV, indirect, from a point near k = (0.42, 0.41, 0.16) to Γ. The least direct gap is 2.82 eV, at Γ. Here k is in the reciprocal axes of the conventional cell."]}, "run_times": {"this_calculation": ["VASP, vdW-DF3-opt2 single point (16 atoms, 12 k-points, spin-polarised, light settings): 58 s on 32 vCPUs (AMD EPYC).", "The learned potential PET-OMat, finite-difference Hessian to precondition DFT's relaxation, 2 runs (16 atoms): 11 to 12 s each on 4 vCPUs (AMD EPYC).", "VASP, vdW-DF3-opt2 relaxation, 2 runs (16 atoms): 3.2 min (50 k-points, 3 steps) and 4.5 min (12 k-points, 7 steps) on 32 vCPUs (AMD EPYC).", "VASP, vdW-DF3-opt2 single point with band energies (16 atoms, 24 k-points, bands at 117 k-points): 3.7 min on 32 vCPUs (AMD EPYC).", "Together these used 6.6 vCPU-hours."]}}